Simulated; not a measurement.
{"series": "Fluorite oxides with 3 Ce on cation sites, in a cell of 32 formula units, stress-free", "what_changes": "the host", "about": "These values are gathered from the members' own records, and the series may have further members that aren't given here. A pair of members is compared in the methods that have both. The methods disagree on it if two put it in opposite orders, each by more than any stated margin, and it's otherwise too close to tell if one is within that margin. Signs are counted likewise. A percentage is null where the mean size is within the margin. Agreement between methods doesn't show that they're right.", "quantities": [{"quantity": "the monoclinic (P2₁/c) phase's energy over the polar phase's, in meV per formula unit", "methods_and_checks": ["DFT, from structures that the learned potential PET-MAD proposed. Each semilocal functional has its own relaxations, and any other method is a single point on those of r²SCAN+rVV10. The nearest checks against measurements follow, for r²SCAN+rVV10. The tetragonal phase's energy over the monoclinic's at 0 K, against the heats of that change in hot HfO2 and ZrO2: 28% too high on 2 values (mark 30%); the change is 98% off. This missed our marks. Whether the dopants with which one lab found a high remanent polarisation (Y, La, Sr, Ba, Nd, Sm and Er) favour polar over monoclinic HfO2, at 6.25%, more than those with a low one (Al, Ga, In, Mg, Co and Ni): 42 of 42 pairs go the right way. This met our marks. The order within either group wasn't tested. Which way HfO2's phases move with more Y, Sr, Ba, Mg or Ce, against experiment: 5 of 6 go the right way. This met our marks. The wrong one is Mg's."], "members": [{"member": "Hf0.5Zr0.5O2", "r²SCAN+rVV10": -16.3, "r²SCAN": -34.0, "PBEsol": -35.2, "LDA": -20.8, "HSE06": -46.7}, {"member": "HfO2", "r²SCAN+rVV10": -19.8, "r²SCAN": -38.1, "PBEsol": -38.1, "LDA": -24.6, "HSE06": -49.4}, {"member": "ZrO2", "r²SCAN+rVV10": -13.4, "r²SCAN": -30.5, "PBEsol": -33.0, "LDA": -17.9, "HSE06": -43.4}], "agreement": {"margin": 2.0, "all methods": {"on_each_member's_sign": {"agree": 3, "disagree": 0}, "on_each_pair's_order": {"agree": 3, "disagree": 0}}, "r²SCAN against r²SCAN+rVV10": {"on_each_member's_sign": {"agree": 3, "disagree": 0}, "on_each_pair's_order": {"agree": 3, "disagree": 0}, "mean_difference": -17.7, "mean_absolute_difference_as_percent_of_the_mean_size": 107.3, "mean_absolute_difference_in_changes_between_members_as_percent_of_their_mean_size": 18.7}, "PBEsol against r²SCAN+rVV10": {"on_each_member's_sign": {"agree": 3, "disagree": 0}, "on_each_pair's_order": {"agree": 3, "disagree": 0}, "mean_difference": -18.9, "mean_absolute_difference_as_percent_of_the_mean_size": 114.7, "mean_absolute_difference_in_changes_between_members_as_percent_of_their_mean_size": 20.3}, "LDA against r²SCAN+rVV10": {"on_each_member's_sign": {"agree": 3, "disagree": 0}, "on_each_pair's_order": {"agree": 3, "disagree": 0}, "mean_difference": -4.6, "mean_absolute_difference_as_percent_of_the_mean_size": 27.9, "mean_absolute_difference_in_changes_between_members_as_percent_of_their_mean_size": 4.7}, "HSE06 against r²SCAN+rVV10": {"on_each_member's_sign": {"agree": 3, "disagree": 0}, "on_each_pair's_order": {"agree": 3, "disagree": 0}, "mean_difference": -30.0, "mean_absolute_difference_as_percent_of_the_mean_size": 181.8, "mean_absolute_difference_in_changes_between_members_as_percent_of_their_mean_size": 12.5}}}, {"quantity": "the tetragonal (P4₂/nmc) phase's energy over the polar phase's, in meV per formula unit", "methods_and_checks": ["DFT, from structures that the learned potential PET-MAD proposed. Each semilocal functional has its own relaxations, and any other method is a single point on those of r²SCAN+rVV10. The nearest checks against measurements follow, for r²SCAN+rVV10. The tetragonal phase's energy over the monoclinic's at 0 K, against the heats of that change in hot HfO2 and ZrO2: 28% too high on 2 values (mark 30%); the change is 98% off. This missed our marks. Whether the dopants with which one lab found a high remanent polarisation (Y, La, Sr, Ba, Nd, Sm and Er) favour polar over monoclinic HfO2, at 6.25%, more than those with a low one (Al, Ga, In, Mg, Co and Ni): 42 of 42 pairs go the right way. This met our marks. The order within either group wasn't tested. Which way HfO2's phases move with more Y, Sr, Ba, Mg or Ce, against experiment: 5 of 6 go the right way. This met our marks. The wrong one is Mg's."], "members": [{"member": "Hf0.5Zr0.5O2", "r²SCAN+rVV10": 31.3, "r²SCAN": 35.8, "PBEsol": 26.7, "LDA": 11.0, "HSE06": 34.9}, {"member": "HfO2", "r²SCAN+rVV10": 56.3, "r²SCAN": 59.7, "PBEsol": 49.2, "LDA": 38.1, "HSE06": 55.2}, {"member": "ZrO2", "r²SCAN+rVV10": 8.2, "r²SCAN": 13.7, "PBEsol": 5.7, "LDA": -13.7, "HSE06": 15.6}], "agreement": {"margin": 2.0, "all methods": {"on_each_member's_sign": {"agree": 2, "disagree": 1}, "on_each_pair's_order": {"agree": 3, "disagree": 0}}, "r²SCAN against r²SCAN+rVV10": {"on_each_member's_sign": {"agree": 3, "disagree": 0}, "on_each_pair's_order": {"agree": 3, "disagree": 0}, "mean_difference": 4.47, "mean_absolute_difference_as_percent_of_the_mean_size": 14.0, "mean_absolute_difference_in_changes_between_members_as_percent_of_their_mean_size": 4.4}, "PBEsol against r²SCAN+rVV10": {"on_each_member's_sign": {"agree": 3, "disagree": 0}, "on_each_pair's_order": {"agree": 3, "disagree": 0}, "mean_difference": -4.73, "mean_absolute_difference_as_percent_of_the_mean_size": 14.8, "mean_absolute_difference_in_changes_between_members_as_percent_of_their_mean_size": 9.6}, "LDA against r²SCAN+rVV10": {"on_each_member's_sign": {"agree": 2, "disagree": 1}, "on_each_pair's_order": {"agree": 3, "disagree": 0}, "mean_difference": -20.1, "mean_absolute_difference_as_percent_of_the_mean_size": 63.0, "mean_absolute_difference_in_changes_between_members_as_percent_of_their_mean_size": 7.7}, "HSE06 against r²SCAN+rVV10": {"on_each_member's_sign": {"agree": 3, "disagree": 0}, "on_each_pair's_order": {"agree": 3, "disagree": 0}, "mean_difference": 3.3, "mean_absolute_difference_as_percent_of_the_mean_size": 12.6, "mean_absolute_difference_in_changes_between_members_as_percent_of_their_mean_size": 17.7}}}, {"quantity": "the polar phase's gap, in eV", "methods_and_checks": ["DFT, from structures that the learned potential PET-MAD proposed. Each semilocal functional has its own relaxations, and any other method is a single point on those of r²SCAN+rVV10. The gap counts a defect's level. The nearest checks against measurements follow. The HSE06 gap, against a film of Hf0.5Zr0.5O2: 6% too high on 1 value (mark 10%). This met our marks."], "members": [{"member": "Hf0.5Zr0.5O2", "r²SCAN+rVV10": 2.34, "r²SCAN": 2.3, "PBEsol": 2.06, "LDA": 2.12, "HSE06": 3.95}, {"member": "HfO2", "r²SCAN+rVV10": 2.35, "r²SCAN": 2.3, "PBEsol": 2.06, "LDA": 2.12, "HSE06": 3.96}, {"member": "ZrO2", "r²SCAN+rVV10": 2.34, "r²SCAN": 2.3, "PBEsol": 2.06, "LDA": 2.12, "HSE06": 3.94}], "agreement": {"margin": 0.03, "all methods": {"on_each_member's_sign": {"agree": 3, "disagree": 0}, "on_each_pair's_order": {"agree": 0, "disagree": 0, "too_close_to_tell": 3}}, "r²SCAN against r²SCAN+rVV10": {"on_each_member's_sign": {"agree": 3, "disagree": 0}, "on_each_pair's_order": {"agree": 0, "disagree": 0, "too_close_to_tell": 3}, "mean_difference": -0.0433, "mean_absolute_difference_as_percent_of_the_mean_size": 1.8, "mean_absolute_difference_in_changes_between_members_as_percent_of_their_mean_size": null}, "PBEsol against r²SCAN+rVV10": {"on_each_member's_sign": {"agree": 3, "disagree": 0}, "on_each_pair's_order": {"agree": 0, "disagree": 0, "too_close_to_tell": 3}, "mean_difference": -0.283, "mean_absolute_difference_as_percent_of_the_mean_size": 12.1, "mean_absolute_difference_in_changes_between_members_as_percent_of_their_mean_size": null}, "LDA against r²SCAN+rVV10": {"on_each_member's_sign": {"agree": 3, "disagree": 0}, "on_each_pair's_order": {"agree": 0, "disagree": 0, "too_close_to_tell": 3}, "mean_difference": -0.223, "mean_absolute_difference_as_percent_of_the_mean_size": 9.5, "mean_absolute_difference_in_changes_between_members_as_percent_of_their_mean_size": null}, "HSE06 against r²SCAN+rVV10": {"on_each_member's_sign": {"agree": 3, "disagree": 0}, "on_each_pair's_order": {"agree": 0, "disagree": 0, "too_close_to_tell": 3}, "mean_difference": 1.61, "mean_absolute_difference_as_percent_of_the_mean_size": 68.6, "mean_absolute_difference_in_changes_between_members_as_percent_of_their_mean_size": null}}}, {"quantity": "the barrier to uniform reversal by the tetragonal structure, in meV per formula unit", "methods_and_checks": ["DFT, from structures that the learned potential PET-MAD proposed. Each semilocal functional has its own relaxations, and any other method is a single point on those of r²SCAN+rVV10. A barrier is its top over the starting state, so it leaves out the larger climb from any lower structure on the way. Barriers have no measured values. The nearest checks against measurements follow, for r²SCAN+rVV10. The steepest slope of a uniform reversal's energy against its polarisation, on the route where it's least, against the coercive fields along c of (111) HfO2 films with Ce, Y or Zr: 7.7 times as large on 5 values (mark 50%). This missed our marks. Films switch by nuclei and moving walls."], "members": [{"member": "Hf0.5Zr0.5O2", "r²SCAN+rVV10": 43.0, "r²SCAN": 42.9, "PBEsol": 39.5, "LDA": 36.6, "HSE06": 41.8}, {"member": "HfO2", "r²SCAN+rVV10": 63.0, "r²SCAN": 63.0, "PBEsol": 56.6, "LDA": 54.0, "HSE06": 59.2}, {"member": "ZrO2", "r²SCAN+rVV10": 27.1, "r²SCAN": 26.7, "PBEsol": 25.4, "LDA": 22.2, "HSE06": 26.8}], "agreement": {"margin": 2.0, "all methods": {"on_each_member's_sign": {"agree": 3, "disagree": 0}, "on_each_pair's_order": {"agree": 3, "disagree": 0}}, "r²SCAN against r²SCAN+rVV10": {"on_each_member's_sign": {"agree": 3, "disagree": 0}, "on_each_pair's_order": {"agree": 3, "disagree": 0}, "mean_difference": -0.167, "mean_absolute_difference_as_percent_of_the_mean_size": 0.4, "mean_absolute_difference_in_changes_between_members_as_percent_of_their_mean_size": 1.1}, "PBEsol against r²SCAN+rVV10": {"on_each_member's_sign": {"agree": 3, "disagree": 0}, "on_each_pair's_order": {"agree": 3, "disagree": 0}, "mean_difference": -3.87, "mean_absolute_difference_as_percent_of_the_mean_size": 8.7, "mean_absolute_difference_in_changes_between_members_as_percent_of_their_mean_size": 13.1}, "LDA against r²SCAN+rVV10": {"on_each_member's_sign": {"agree": 3, "disagree": 0}, "on_each_pair's_order": {"agree": 3, "disagree": 0}, "mean_difference": -6.77, "mean_absolute_difference_as_percent_of_the_mean_size": 15.3, "mean_absolute_difference_in_changes_between_members_as_percent_of_their_mean_size": 11.4}, "HSE06 against r²SCAN+rVV10": {"on_each_member's_sign": {"agree": 3, "disagree": 0}, "on_each_pair's_order": {"agree": 3, "disagree": 0}, "mean_difference": -1.77, "mean_absolute_difference_as_percent_of_the_mean_size": 4.0, "mean_absolute_difference_in_changes_between_members_as_percent_of_their_mean_size": 9.7}}}, {"quantity": "the barrier to uniform reversal across the cation planes, in meV per formula unit", "methods_and_checks": ["DFT, from structures that the learned potential PET-MAD proposed. Each semilocal functional has its own relaxations, and any other method is a single point on those of r²SCAN+rVV10. A barrier is its top over the starting state, so it leaves out the larger climb from any lower structure on the way. Barriers have no measured values. The nearest checks against measurements follow, for r²SCAN+rVV10. The steepest slope of a uniform reversal's energy against its polarisation, on the route where it's least, against the coercive fields along c of (111) HfO2 films with Ce, Y or Zr: 7.7 times as large on 5 values (mark 50%). This missed our marks. Films switch by nuclei and moving walls."], "members": [{"member": "Hf0.5Zr0.5O2", "r²SCAN+rVV10": 144.7, "r²SCAN": 157.5, "PBEsol": 148.4, "LDA": 145.8, "HSE06": 176.9}, {"member": "HfO2", "r²SCAN+rVV10": 162.3, "r²SCAN": 175.3, "PBEsol": 163.5, "LDA": 160.5, "HSE06": 192.7}, {"member": "ZrO2", "r²SCAN+rVV10": 129.2, "r²SCAN": 142.1, "PBEsol": 134.3, "LDA": 131.8, "HSE06": 162.8}], "agreement": {"margin": 2.0, "all methods": {"on_each_member's_sign": {"agree": 3, "disagree": 0}, "on_each_pair's_order": {"agree": 3, "disagree": 0}}, "r²SCAN against r²SCAN+rVV10": {"on_each_member's_sign": {"agree": 3, "disagree": 0}, "on_each_pair's_order": {"agree": 3, "disagree": 0}, "mean_difference": 12.9, "mean_absolute_difference_as_percent_of_the_mean_size": 8.9, "mean_absolute_difference_in_changes_between_members_as_percent_of_their_mean_size": 0.6}, "PBEsol against r²SCAN+rVV10": {"on_each_member's_sign": {"agree": 3, "disagree": 0}, "on_each_pair's_order": {"agree": 3, "disagree": 0}, "mean_difference": 3.33, "mean_absolute_difference_as_percent_of_the_mean_size": 2.3, "mean_absolute_difference_in_changes_between_members_as_percent_of_their_mean_size": 11.8}, "LDA against r²SCAN+rVV10": {"on_each_member's_sign": {"agree": 3, "disagree": 0}, "on_each_pair's_order": {"agree": 3, "disagree": 0}, "mean_difference": 0.633, "mean_absolute_difference_as_percent_of_the_mean_size": 1.3, "mean_absolute_difference_in_changes_between_members_as_percent_of_their_mean_size": 13.3}, "HSE06 against r²SCAN+rVV10": {"on_each_member's_sign": {"agree": 3, "disagree": 0}, "on_each_pair's_order": {"agree": 3, "disagree": 0}, "mean_difference": 32.1, "mean_absolute_difference_as_percent_of_the_mean_size": 22.1, "mean_absolute_difference_in_changes_between_members_as_percent_of_their_mean_size": 9.7}}}, {"quantity": "the barrier on the lowest free path found, in meV per formula unit", "methods_and_checks": ["DFT, from structures that the learned potential PET-MAD proposed. Each semilocal functional has its own relaxations, and any other method is a single point on those of r²SCAN+rVV10. A barrier is its top over the starting state, so it leaves out the larger climb from any lower structure on the way. On a free path the rows of atoms needn't reverse in step, so its barrier depends on the cell's size. The main method is r²SCAN+rVV10. The other methods have only the saddle that is highest in the main one. Barriers have no measured values. The nearest checks against measurements follow, for r²SCAN+rVV10. The steepest slope of a uniform reversal's energy against its polarisation, on the route where it's least, against the coercive fields along c of (111) HfO2 films with Ce, Y or Zr: 7.7 times as large on 5 values (mark 50%). This missed our marks. Films switch by nuclei and moving walls."], "members": [{"member": "Hf0.5Zr0.5O2", "note": "Its own record lists a doubt. The free path's top lies at 1.87 eV a cell in PET-MAD and 1.28 in r²SCAN+rVV10, where an atom has moved 0.56 Å from the path. So the search is a poor guide here, and it wasn't tested that this saddle still joins the two states.", "r²SCAN": 40.5, "PBEsol": 36.5, "LDA": 31.8, "HSE06": 39.5}, {"member": "HfO2", "note": "Its own record lists a doubt. In r²SCAN and PBEsol no saddle was found near the free path's top, so it has no value there.", "r²SCAN+rVV10": 57.2, "LDA": 56.1}, {"member": "ZrO2", "r²SCAN+rVV10": 24.2, "r²SCAN": 24.3, "PBEsol": 22.6, "LDA": 17.7, "HSE06": 24.6}]}, {"quantity": "the polarisation that reverses by the tetragonal structure, in μC/cm²", "methods_and_checks": ["DFT, from structures that the learned potential PET-MAD proposed. Each semilocal functional has its own relaxations, and any other method is a single point on those of r²SCAN+rVV10. The nearest checks against measurements follow, for r²SCAN+rVV10. The polarisation by the tetragonal route, against spontaneous ones inferred from Y-doped HfO2 films: 12% off on 3 values (mark 20%). This met our marks. That polarisation, against √3 times the remanent one of (111) HfO2 films with Ce, Y or Zr: 2.1 times as large on 5 values (mark 20%); the changes are 46% off; 2 of 2 go the right way. This missed our marks. A remanent value counts only the part of a film that is polar and switches."], "members": [{"member": "Hf0.5Zr0.5O2", "r²SCAN+rVV10": 50.0, "r²SCAN": 47.9, "PBEsol": 50.1, "LDA": 51.9}, {"member": "HfO2", "r²SCAN+rVV10": 50.3, "r²SCAN": 48.2, "PBEsol": 50.3, "LDA": 52.4}, {"member": "ZrO2", "r²SCAN+rVV10": 49.3, "r²SCAN": 47.2, "PBEsol": 49.7, "LDA": 51.2}], "agreement": {"margin": 0.3, "all methods": {"on_each_member's_sign": {"agree": 3, "disagree": 0}, "on_each_pair's_order": {"agree": 2, "disagree": 0, "too_close_to_tell": 1}}, "r²SCAN against r²SCAN+rVV10": {"on_each_member's_sign": {"agree": 3, "disagree": 0}, "on_each_pair's_order": {"agree": 2, "disagree": 0, "too_close_to_tell": 1}, "mean_difference": -2.1, "mean_absolute_difference_as_percent_of_the_mean_size": 4.2, "mean_absolute_difference_in_changes_between_members_as_percent_of_their_mean_size": 0.0}, "PBEsol against r²SCAN+rVV10": {"on_each_member's_sign": {"agree": 3, "disagree": 0}, "on_each_pair's_order": {"agree": 2, "disagree": 0, "too_close_to_tell": 1}, "mean_difference": 0.167, "mean_absolute_difference_as_percent_of_the_mean_size": 0.3, "mean_absolute_difference_in_changes_between_members_as_percent_of_their_mean_size": 40.0}, "LDA against r²SCAN+rVV10": {"on_each_member's_sign": {"agree": 3, "disagree": 0}, "on_each_pair's_order": {"agree": 2, "disagree": 0, "too_close_to_tell": 1}, "mean_difference": 1.97, "mean_absolute_difference_as_percent_of_the_mean_size": 3.9, "mean_absolute_difference_in_changes_between_members_as_percent_of_their_mean_size": 20.0}}}, {"quantity": "the polarisation that reverses across the cation planes, in μC/cm²", "methods_and_checks": ["DFT, from structures that the learned potential PET-MAD proposed. Each semilocal functional has its own relaxations, and any other method is a single point on those of r²SCAN+rVV10. The nearest checks against measurements follow, for r²SCAN+rVV10. The polarisation by the tetragonal route, against spontaneous ones inferred from Y-doped HfO2 films: 12% off on 3 values (mark 20%). This met our marks. That polarisation, against √3 times the remanent one of (111) HfO2 films with Ce, Y or Zr: 2.1 times as large on 5 values (mark 20%); the changes are 46% off; 2 of 2 go the right way. This missed our marks. A remanent value counts only the part of a film that is polar and switches."], "members": [{"member": "Hf0.5Zr0.5O2", "r²SCAN+rVV10": 69.8, "r²SCAN": 71.1, "PBEsol": 70.0, "LDA": 70.2}, {"member": "HfO2", "r²SCAN+rVV10": 70.4, "r²SCAN": 71.7, "PBEsol": 70.5, "LDA": 70.5}, {"member": "ZrO2", "r²SCAN+rVV10": 69.7, "r²SCAN": 71.1, "PBEsol": 69.9, "LDA": 70.2}], "agreement": {"margin": 0.3, "all methods": {"on_each_member's_sign": {"agree": 3, "disagree": 0}, "on_each_pair's_order": {"agree": 0, "disagree": 0, "too_close_to_tell": 3}}, "r²SCAN against r²SCAN+rVV10": {"on_each_member's_sign": {"agree": 3, "disagree": 0}, "on_each_pair's_order": {"agree": 2, "disagree": 0, "too_close_to_tell": 1}, "mean_difference": 1.33, "mean_absolute_difference_as_percent_of_the_mean_size": 1.9, "mean_absolute_difference_in_changes_between_members_as_percent_of_their_mean_size": 14.3}, "PBEsol against r²SCAN+rVV10": {"on_each_member's_sign": {"agree": 3, "disagree": 0}, "on_each_pair's_order": {"agree": 2, "disagree": 0, "too_close_to_tell": 1}, "mean_difference": 0.167, "mean_absolute_difference_as_percent_of_the_mean_size": 0.2, "mean_absolute_difference_in_changes_between_members_as_percent_of_their_mean_size": 14.3}, "LDA against r²SCAN+rVV10": {"on_each_member's_sign": {"agree": 3, "disagree": 0}, "on_each_pair's_order": {"agree": 0, "disagree": 0, "too_close_to_tell": 3}, "mean_difference": 0.333, "mean_absolute_difference_as_percent_of_the_mean_size": 0.5, "mean_absolute_difference_in_changes_between_members_as_percent_of_their_mean_size": 57.1}}}]}